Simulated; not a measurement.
{"formula": "Hg(PF6)I", "space_group": "P1", "property": "one free layer's structure and bands, and the energy to peel it off the crystal", "method": {"name": "r²SCAN+rVV10", "program": "dft", "known_error": "In our tests its exfoliation energies lay within the wide scatter of measurements for three crystals and 35% under the one measurement for a fourth, the gaps of 11 monolayers were on average a fifth narrower than tunnelling spectra give on a substrate (which itself narrows them), and the ionisation energies of three dichalcogenides were within 0.15 eV of the usual values on a substrate, so that with the narrow gaps their affinities came out 0.4 to 0.6 eV too large, while wide-gap BN's ionisation energy was 1.5 eV too small."}, "notes": ["A layer's two faces differ, and the crystal's layers all point one way, so the free layer's energy includes that of the field across it, which the crystal lacks.", "Here k is in the reciprocal vectors of the layer's cell.", "The layer is polar, so its ionisation energies and affinities are for its lower face and then its upper one, by the heights in its structure.", "The layer's values leave out spin–orbit coupling, which can narrow a gap by several tenths of an eV, and move its edges, where they have Hg or I states.", "The layer was relaxed with about 14 Å of vacuum between its images, keeping its symmetry, and wasn't tested for distortions or unstable vibrations. Its cell is converged to about 0.3% by its stress, with any steps made between relaxations in fixed cells.", "The space group and the ground state are the bulk crystal's, as are the sizes of the errors in the later notes, though their warnings about the method hold for the layer too.", "The remaining notes are on the crystal's structure and ground state.", "The gap of a halide in r²SCAN+rVV10 is typically 25 to 35% too narrow, by our tests."], "caution": "Some of these results are doubtful; see the notes after them.", "structure": {"free_layer": {"layer_group_in_its_standard_setting": "p1", "cell": {"a": 4.598, "b": 5.238, "gamma": 98.54}, "columns": ["element", "x", "y", "height_Å"], "atoms": [["Hg", 0.967, 0.9889, 0.925], ["P", 0.0118, 0.4794, -1.081], ["I", 0.4739, 0.963, 2.447], ["F", 0.1608, 0.4435, -2.447], ["F", 0.7551, 0.6075, -1.698], ["F", 0.8165, 0.1915, -1.129], ["F", 0.2077, 0.7639, -0.834], ["F", 0.2668, 0.3485, -0.282], ["F", 0.8664, 0.5112, 0.455]], "relaxed_in": "r²SCAN+rVV10"}, "bulk_crystal": {"cell": {"a": 4.76, "b": 5.181, "c": 6.275, "alpha": 92.76, "beta": 89.99, "gamma": 80.29}, "sites": [["Hg", "1a", 0, 0, 0], ["P", "1a", 0.982, 0.5623, 0.3641], ["I", "1a", 0.4863, 0.0781, 0.8111], ["F", "1a", 0.1112, 0.629, 0.5911], ["F", "1a", 0.1672, 0.2702, 0.3533], ["F", "1a", 0.2443, 0.6683, 0.2444], ["F", "1a", 0.7233, 0.4612, 0.4727], ["F", "1a", 0.8015, 0.859, 0.3579], ["F", "1a", 0.856, 0.5023, 0.1257]], "relaxed_in": "r²SCAN+rVV10", "starting_structure": "a calculated one from the Alexandria database"}}, "values": {"exfoliation_energy_meV_per_Å2": 24.4, "exfoliation_energy_meV_per_atom": 66, "exfoliation_energy_without_relaxing_the_layer_meV_per_Å2": 38.3, "layer_band_gap_eV": 2.67, "layer_gap_is_direct": null, "layer_least_direct_gap_eV": 2.75, "layer_least_direct_gap_at": "Γ", "layer_ionisation_energy_eV": [9.67, 6.91], "layer_electron_affinity_eV": [7.0, 4.24], "layer_step_in_vacuum_level_eV": 2.76, "layer_magnetic_order": "none", "layer_thickness_between_outermost_nuclei_Å": 4.89, "layer_strain_when_freed_percent": {"least": -3.5, "greatest": 1.5}, "layer_spacing_in_the_crystal_Å": 6.27, "shortest_contact_between_layers_Å": 3.12}, "ground_state": {"method": "r²SCAN+rVV10", "program": "dft", "energy_above_hull_meV_per_atom": 0, "magnetic_order": "none"}, "notes_on_the_results": {"notes": ["The layer's gap comes out indirect, with its valence top at k = (0.5, 0) and its conduction bottom at Γ, but by under 0.1 eV, too little for the method to settle.", "The layer's gap in HSE06 isn't given, since that is set up only for a layer with a gap of its own whose two faces' vacuum levels differ by under 0.5 eV.", "In the DFT code's r²SCAN+rVV10, with no dipole correction, the layer's gap is 2.58 eV with spin–orbit coupling and 2.65 eV without. Without the dipole correction, the field of the layer's images can move both these results, so neither can be set against the 2.67 eV that it has with that correction.", "The gap with spin–orbit coupling isn't given as a value, since its run lacks a dipole correction.", "The shortest contact between the crystal's layers is Hg–F, which may be partly a chemical bond, unlike those in the van der Waals crystals of our tests.", "The remaining notes are on the crystal's structure and ground state.", "The crystal's relaxation moved far from the starting structure."]}, "run_times": {"this_property": ["r²SCAN+rVV10 single point, 9 runs (9 atoms): from 14 s (25 k-points, cell with vacuum) to 26 s (16 k-points, cell with vacuum) on 4 vCPUs (Intel Xeon), summing to 2.9 min.", "r²SCAN+rVV10 relaxation in a fixed cell, 10 runs (9 atoms, 25 k-points, cell with vacuum): from 6 s (6 steps) to 26 s (11 steps) on 16 vCPUs, summing to 2.2 min.", "r²SCAN+rVV10 single point with band energies, 4 runs (9 atoms, cell with vacuum): from 8 s (24 k-points, bands at 28 k-points) to 29 s (25 k-points, bands at 28 k-points) on 16 vCPUs, summing to 57 s.", "r²SCAN+rVV10+SOC single point with band energies (9 atoms, 16 k-points, bands at 11 k-points, cell with vacuum): 11 s on 16 vCPUs (AMD EPYC).", "Together these used 65 vCPU-minutes."]}}